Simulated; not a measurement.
{"formula": "TlSrO2Br", "space_group": "P2_1/m", "property": "band gap", "method": {"name": "HSE06, without phonons or spin–orbit coupling, but for the values that name the coupling", "program": "dft", "known_error": "In our tests on 150 semiconductors to which it gave 1 to 4 eV, HSE06 missed the measured gap by 0.3 eV on average, and was up to about 1 eV too narrow in ionic ones."}, "notes": ["HSE06's band edges were sought on its k-mesh, at points where the ground state's bands lie at or near their edges, and where its own levels pointed to a narrower gap. So a place that symmetry doesn't fix is usually taken from those bands, and is only rough.", "The change that spin–orbit coupling makes to the gap is from HSE06 made self-consistent with it.", "Coordinates of k are in the reciprocal axes of the conventional cell."], "structure": {"cell": {"a": 6.817, "b": 4.354, "c": 8.191, "beta": 93.41}, "sites": [["Tl", "2e", 0.0565, 0.25, 0.1452], ["Sr", "2e", 0.2089, 0.25, 0.6097], ["Br", "2e", 0.4603, 0.25, 0.2826], ["O", "2e", 0.0826, 0.25, 0.8958], ["O", "2e", 0.966, 0.25, 0.377]], "relaxed_in": "r²SCAN+rVV10", "starting_structure": "a calculated one from the Alexandria database"}, "values": {"band_gap_eV": 3.18, "gap_type": "indirect", "valence_top_at": "near k = (0, 0.45, 0)", "conduction_bottom_at": "Γ", "least_direct_gap_eV": 3.67, "least_direct_gap_at": "Γ", "band_gap_with_spin_orbit_eV": 3.18, "least_direct_gap_with_spin_orbit_eV": 3.65}, "ground_state": {"method": "r²SCAN+rVV10", "program": "dft", "energy_above_hull_meV_per_atom": 75, "band_gap_eV": 2.28, "band_gap_with_spin_orbit_eV": 2.28, "magnetic_order": "none"}, "run_times": {"this_property": ["HSE06 single point with band energies, 2 runs (10 atoms): 6 s (18 k-points, bands at 1 k-point) and 9 s (48 k-points, bands at 6 k-points) on 16 vCPUs (AMD EPYC).", "HSE06+SOC single point with band energies (10 atoms, 18 k-points, bands at 1 k-point): 19 s on 16 vCPUs (AMD EPYC).", "Together these used 9.1 vCPU-minutes."]}}